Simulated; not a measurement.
{"formula": "HfZrO4", "space_group": "Cmmm", "property": "Seebeck coefficient against doping and temperature", "of": {"carriers": "electrons"}, "method": {"name": "Boltzmann equation at a constant relaxation time, on HSE06's bands with spin–orbit coupling, as our own script fitted them to its levels and r²SCAN's", "program": "The DFT code and BoltzTraP2 26.3.1", "known_error": "In our only tests with gaps over 1 eV in r²SCAN, on three oxides and TiCoSb, whose gaps reach 2.2 eV, it fell short of all 14 measured coefficients, typically by a third."}, "notes": ["BoltzTraP2 interpolated the bands from 361 k-points that symmetry leaves distinct, and misses further points near the edges by about 1 meV.", "Each mass is that of one parabolic band with as many electrons and the same conductivity or Seebeck coefficient.", "While one sign of carrier conducts, the coefficient depends on how the relaxation time changes with energy, and not on its length. The second set of values has scattering in proportion to the density of states, which in doped crystals missed measurements by more, nearly always falling short, and sometimes had the wrong sign.", "Doping only moves the Fermi level in the static crystal's bands, which is crude at 10²¹ per cm³. Phonon drag and polarons are left out, and whether the crystal can be so doped or so heated isn't calculated.", "The remaining notes are on the crystal's structure and ground state.", "The gap in r²SCAN is typically 20 to 30% too narrow, by our tests."], "caution": "Some of these results are doubtful; see the notes after them.", "values": {"net_doping_per_cm3": [1e+18, 1e+19, 1e+20, 1e+21], "seebeck_coefficient_microvolt_per_K": {"300 K": [-600, -403, -215, -71], "600 K": [-698, -500, -306, -136], "900 K": [-762, -564, -367, -187]}, "seebeck_coefficient_with_scattering_by_density_of_states_microvolt_per_K": {"300 K": [-523, -328, -158, -34], "600 K": [-632, -434, -242, -76], "900 K": [-688, -490, -295, -116]}, "seebeck_coefficient_by_axis_microvolt_per_K": {"a": {"300 K": [-598, -401, -212, -59], "600 K": [-684, -486, -290, -114], "900 K": [-738, -540, -343, -161]}, "b": {"300 K": [-589, -394, -223, -184], "600 K": [-829, -632, -439, -243], "900 K": [-877, -679, -480, -272]}, "c": {"300 K": [-603, -406, -218, -71], "600 K": [-700, -502, -307, -136], "900 K": [-763, -565, -369, -188]}}, "conductivity_over_relaxation_time_1e18_per_ohm_m_s": {"300 K": [0.03, 0.3, 3.0, 27], "600 K": [0.028, 0.28, 2.8, 26], "900 K": [0.026, 0.26, 2.6, 24]}, "conductivity_over_relaxation_time_by_axis_1e18_per_ohm_m_s": {"a": {"300 K": [0.048, 0.48, 4.7, 39], "600 K": [0.042, 0.42, 4.1, 35], "900 K": [0.035, 0.35, 3.5, 30]}, "b": {"300 K": [0.0025, 0.025, 0.22, 4.3], "600 K": [0.004, 0.04, 0.42, 7.0], "900 K": [0.0067, 0.068, 0.7, 8.9]}, "c": {"300 K": [0.041, 0.41, 4.0, 37], "600 K": [0.038, 0.38, 3.8, 35], "900 K": [0.035, 0.35, 3.5, 33]}}, "fermi_level_above_the_conduction_band_bottom_eV": {"300 K": [-0.11, -0.05, 0.02, 0.15], "600 K": [-0.28, -0.16, -0.04, 0.13], "900 K": [-0.48, -0.3, -0.12, 0.09]}, "conductivity_mass_in_electron_masses": {"300 K": [0.93, 0.93, 0.95, 1.0], "600 K": [1.0, 1.0, 1.0, 1.1], "900 K": [1.1, 1.1, 1.1, 1.2]}, "seebeck_mass_in_electron_masses": {"300 K": [2.3, 2.3, 2.4, 2.4], "600 K": [2.4, 2.5, 2.5, 2.7], "900 K": [2.7, 2.7, 2.7, 2.9]}, "highest_power_factor_over_relaxation_time_1e10_W_per_m_K2_s": {"300 K": 16, "600 K": 47, "900 K": 85}, "doping_at_that_power_factor_per_cm3": {"300 K": 3e+20, "600 K": 1e+21, "900 K": 1e+21}, "seebeck_coefficient_at_that_power_factor_microvolt_per_K": {"300 K": -140, "600 K": -136, "900 K": -187}, "gap_of_these_bands_eV": 5.3}, "structure": {"cell": {"a": 6.856, "b": 6.871, "c": 3.239}, "sites": [["Hf", "2a", 0, 0, 0], ["Zr", "2c", 0.5, 0, 0.5], ["O", "4g", 0.3043, 0, 0], ["O", "4j", 0, 0.1935, 0.5]], "relaxed_in": "r²SCAN", "starting_structure": "a calculated one from the Materials Project"}, "ground_state": {"method": "r²SCAN", "program": "dft", "energy_above_hull_meV_per_atom": 52, "magnetic_order": "none"}, "notes_on_the_results": {"notes": ["The bands are r²SCAN's, corrected by a fit to HSE06's own levels at 67 k-points. Near the edges the fit misses a point that is left out of it by about 1 meV, on average.", "The bands have a gap of 5.30 eV, against a gap of 4.20 eV in r²SCAN with spin–orbit coupling.", "Within 0.3 eV of their bottom, the conduction bands have minima at Γ (one valley), at the zone-boundary point k = (0, 1, 0) (one valley, 0.02 eV higher), at the zone-boundary point k = (0.5, 0.5, 0.5) (2 valleys, 0.13 eV higher) and at the zone-boundary point k = (0.5, 0.5, 0.5) (2 valleys, 0.26 eV higher). Here k is in the reciprocal axes of the conventional cell. Valleys with a barrier of under 15 meV between them count as one.", "The values without an axis are for grains of all orientations side by side. It can conduct under 5% as well along b as it does at best, so the coefficient there is of little use.", "The highest power factor is sought among the dopings of 10¹⁷ to 10²¹ per cm³ that give the coefficient the carriers' own sign, and leave the Fermi level within 0.5 eV of the gap. At 600 and 900 K it is still rising at one of those limits.", "The remaining notes are on the crystal's structure and ground state.", "Another structure of this formula, one from the Materials Project in space group I4_1md, lies 15 meV per atom below the crystal."]}, "run_times": {"this_property": ["r²SCAN+SOC single point with band energies, 4 runs (6 atoms, 128 k-points): from 13 s (bands at 111 k-points) to 24 s (bands at 74 k-points) on 16 vCPUs (AMD EPYC), summing to 80 s.", "r²SCAN+SOC single point with band energies (6 atoms, 128 k-points, bands at 19 k-points): 38 s on 4 vCPUs (AMD EPYC).", "Gaussian-process model of a hybrid's correction to the bands, 3 runs: 2 s each on 4 vCPUs (AMD EPYC), summing to 6 s.", "HSE06+SOC single point with band energies, 2 runs (6 atoms, 64 k-points, light settings): 3.8 min (bands at 20 k-points) and 8.1 min (bands at 28 k-points) on 16 vCPUs.", "BoltzTraP2, band interpolation and Boltzmann transport (6 atoms, 7 bands, 361 irreducible k-points): 8 s on 4 vCPUs (AMD EPYC).", "BoltzTraP2, band interpolation and search for valleys (6 atoms, 7 bands, 361 irreducible k-points): 4 s on 4 vCPUs (AMD EPYC).", "Together these used 3.6 vCPU-hours."]}}